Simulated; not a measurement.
{"formula": "ThNi2Si2", "space_group": "I4/mmm", "property": "relaxed structure and formation energy", "method": {"name": "r²SCAN", "program": "our DFT code", "known_error": "On alloys and other crystals with few anions or none in our tests, it missed measured formation enthalpies by 0.05 eV per atom and volumes by 1.5% on average. Its competing phases and elements may have used one too. Put on one zero, their energies agreed within 0.13 meV per atom in nine of ten, but about one magnetic run in fifty ended in another state."}, "notes": ["A learned potential took the relaxation's first steps, and DFT finished it. No distortion of lower symmetry was looked for, except any that an order of spins or orbitals brings, so the crystal may be unstable against one.", "The values with spin–orbit coupling rest on a further run, with no atom moved. All the others leave it out. In our tests on ThN and ThTe, the coupling raised the formation energy by 0.01 eV per atom in our DFT code, but by 0.06 and 0.03 in VASP.", "The hull is built from a list of measured and predicted phases of these elements, in the same method. Most of those were relaxed by a learned potential and then loosely by DFT, which in a few left the potential's cell as it was.", "In our tests the cohesive energies of 22 transition metals missed by 0.4 eV per atom on average, and a compound carries its elements' errors in proportion.", "In our tests the cohesive energies of Th to Cm missed by up to 1 eV per atom.", "The states at the Fermi level are averaged over about 0.1 eV.", "The formation energy is relative to fcc Th, ferromagnetic fcc Ni and diamond Si.", "A real form can lie above another if it is made at high pressure or temperature. DFT can also misrank two forms, as r²SCAN puts rutile above anatase, and hcp Co above bcc.", "Thorium has no stable isotope, so this crystal is radioactive."], "values": {"formation_energy_eV_per_atom": -0.856, "energy_above_hull_meV_per_atom": 14, "cohesive_energy_eV_per_atom": 5.77, "band_gap_eV": 0.0, "states_at_fermi_level_per_eV_per_atom": 0.5, "unenhanced_sommerfeld_coefficient_mJ_per_K2_per_mol_of_atoms": 1.18, "density_g_per_cm3": 8.54, "volume_Å3_per_atom": 15.77, "magnetic_order": "none", "formation_energy_with_spin_orbit_eV_per_atom": -0.859, "band_gap_with_spin_orbit_eV": 0.0, "states_at_fermi_level_with_spin_orbit_per_eV_per_atom": 0.51, "dimensions_of_bonding": 3, "is_polar": false, "nearest_neighbours_Å": {"Ni–Si": 2.33, "Th–Ni": 3.13}, "neighbours": {"Th": "8 Ni at 3.13 Å and 8 Si at 3.14 Å [2 more Si at 3.50 Å]", "Ni": "4 Si at 2.33 Å, 4 Ni at 2.88 Å and 4 Th at 3.13 Å", "Si": "4 Ni at 2.33 Å, 1 Si at 2.49 Å and 4 Th at 3.14 Å [1 more Th at 3.50 Å]"}, "lowest_mixture_of_other_formulas": [{"formula": "ThNi5Si3", "space_group": "Cmcm", "share_of_atoms": 0.4, "formation_energy_eV_per_atom": -0.692, "structure_is_from": "Alexandria"}, {"formula": "ThNiSi2", "space_group": "Cmcm", "share_of_atoms": 0.356, "formation_energy_eV_per_atom": -0.863, "structure_is_from": "the Materials Project"}, {"formula": "Th3Ni4Si4", "space_group": "Immm", "share_of_atoms": 0.244, "formation_energy_eV_per_atom": -0.864, "structure_is_by_analogy": true}], "energy_above_that_mixture_meV_per_atom": -61}, "measured": ["Measured at an unlisted temperature: a = 4.076 Å and c = 9.551 Å (Ban and Sikirica, Acta Crystallographica 18, 594, 1965; COD 2310521). The relaxed volume is 0.6% smaller. In the measured cell, the relaxed fractional coordinates put every atom within 0.03 Å of its measured place.", "Measured: density 8.49 g/cm³ (ThCr2Si2 type, X-ray density, X-ray diffraction).", "Measured: volume 15.87 Å³/atom (diffraction)."], "structure": {"cell": {"a": 4.074, "c": 9.499}, "sites": [["Th", "2a", 0, 0, 0], ["Ni", "4d", 0, 0.5, 0.25], ["Si", "4e", 0, 0, 0.369]], "relaxed_in": "r²SCAN", "before_relaxation": {"source": "a measured one from the Crystallography Open Database", "space_group": "I4/mmm", "cell": {"a": 4.076, "c": 9.551}, "sites": [["Th", "2a", 0, 0, 0], ["Ni", "4d", 0, 0.5, 0.25], ["Si", "4e", 0, 0, 0.366]]}}, "notes_on_the_results": {"notes": ["The crystal lies 14 meV per atom above another structure of this formula, one built by analogy with a form of ThPt₂Si₂, in space group P4/nmm. That structure has a formation energy of −0.870 eV per atom and 15.6 Å³ per atom, and is listed with 10 atoms in its primitive cell. On its own mesh of k-points, that structure's gap is zero in r²SCAN.", "The relaxed crystal is itself among the listed phases, one from the Materials Project, and the Materials Project or the COD lists a sample in its space group.", "No lower state came from starting with parallel or opposed spins."]}, "run_times": {"relaxation_and_ground_state": ["Our DFT code, r²SCAN single point, 13 runs: from 6 s (5 atoms, 392 k-points, light settings) to 23 s (10 atoms, 216 k-points, spin-polarised, light settings) on 4 vCPUs (AMD EPYC), summing to 2.4 min.", "Our DFT code, r²SCAN relaxation, 2 runs (5 atoms): 12 s (512 k-points, 5 steps) and 16 s (1,152 k-points, 4 steps) on 4 vCPUs (AMD EPYC).", "Our DFT code, r²SCAN single point with band energies (5 atoms, 600 k-points, bands at 284 k-points): 15 s on 4 vCPUs (AMD EPYC).", "Our DFT code, r²SCAN single point with density of states (5 atoms, 243 k-points, 1,944-point k-mesh for the density of states): 10 s on 4 vCPUs (AMD EPYC).", "Our DFT code, r²SCAN+SOC single point with density of states (5 atoms, 243 k-points, 1,944-point k-mesh for the density of states): 13 s on 16 vCPUs (AMD EPYC).", "Together these used 17 vCPU-minutes."]}}